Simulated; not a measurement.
{"formula": "Ag2Au2Zn7", "space_group": "C2/m", "property": "Bader charges", "method": {"name": "r²SCAN, with Bader's analysis of the density", "program": "our DFT code", "known_error": "In our tests on over 100 crystals, our DFT code's and VASP's mean charges of an element differed by 0.01 e in the median, and by about 0.3 e at most, in perchlorates, where our DFT code's match a calculation with all the electrons."}, "notes": ["Sites are numbered by element in the order of the structure's list, and are given only where an element's atoms differ by 0.05 e or more.", "A Bader charge is not an oxidation state: in a salt it's usually smaller, and in an alloy it also counts how the atoms share the space.", "Our own script averages the atoms' charges, and gives any maximum of the density on a bond between two like atoms of a non-metal or metalloid to those atoms.", "Electrons between the atoms, as in an electride, count as an atom's unless the density has a maximum there.", "The values leave out spin–orbit coupling."], "structure": {"cell": {"a": 14.603, "b": 3.677, "c": 6.411, "beta": 104.42}, "sites": [["Ag", "4i", 0.4506, 0, 0.2694], ["Au", "4i", 0.3564, 0, 0.8069], ["Zn", "2a", 0, 0, 0], ["Zn", "4i", 0.089, 0, 0.4502], ["Zn", "4i", 0.183, 0, 0.9091], ["Zn", "4i", 0.2758, 0, 0.3681]], "relaxed_in": "r²SCAN", "starting_structure": "a calculated one from the Alexandria database"}, "values": {"mean_charges_e": {"Ag": -0.25, "Au": -0.84, "Zn": 0.31}, "charges_of_unlike_sites_e": {"Zn1": 0.41, "Zn2": 0.3, "Zn3": 0.3, "Zn4": 0.28}, "mean_basin_volumes_Å3": {"Ag": 17.3, "Au": 20.8, "Zn": 12.9}}, "ground_state": {"method": "r²SCAN", "program": "our DFT code", "energy_above_hull_meV_per_atom": 32, "magnetic_order": "none"}, "run_times": {"this_property": ["Our DFT code, r²SCAN single point with Bader charges (11 atoms, 600 k-points): 21 s on 16 vCPUs (AMD EPYC)."]}}